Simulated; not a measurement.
{"formula": "Rh3PdSn4", "space_group": "Pm", "property": "electric field gradients and quadrupole couplings", "method": {"name": "r²SCAN", "program": "our DFT code", "known_error": "In our tests on 74 crystals, 83 quadrupole couplings of various elements lay typically 10% from the measured ones, and within 25% four times in five, though small ones can be far off."}, "notes": ["The gradients are for atoms at rest. Vzz is the tensor's principal value of largest size. A coupling is the size of eQVzz/h, for the isotope's tabulated quadrupole moment Q (Stone, IAEA, INDC(NDS)-0833, 2021). A site's number counts its element's sites in the structure's order.", "Spin–orbit coupling is left out, which can move the gradients at and beside Sn. In our tests it moved some heavy elements' by next to nothing, and Bi's in Bi₂Se₃ by over half.", "The gradient at Pd is what is left of large parts that cancel. In our repeats of gradients over 0.3 × 10²¹ V/m² that passed our other checks, our DFT code's and VASP's sizes differed by over a quarter at 3 of 36 sites of Pd and 12 of 55 of Pt."], "caution": "Some of these results are doubtful; see the notes after them.", "structure": {"cell": {"a": 5.827, "b": 3.938, "c": 6.581, "beta": 90.11}, "sites": [["Rh", "1a", 0, 0, 0], ["Rh", "1a", 0.4997, 0, 0.0739], ["Rh", "1b", 0.016, 0.5, 0.5802], ["Pd", "1b", 0.5184, 0.5, 0.4987], ["Sn", "1a", 0.2985, 0, 0.7033], ["Sn", "1a", 0.8129, 0, 0.373], ["Sn", "1b", 0.2104, 0.5, 0.1975], ["Sn", "1b", 0.7168, 0.5, 0.8835]], "relaxed_in": "r²SCAN", "starting_structure": "a guess, made by putting other elements into another crystal's structure, and relaxing or resizing it with learned potentials"}, "values": {"sites": {"Rh1": {"Vzz_1e21_V_per_m2": -5.68, "asymmetry": 0.73}, "Rh2": {"Vzz_1e21_V_per_m2": -5.52, "asymmetry": 0.58}, "Rh3": {"Vzz_1e21_V_per_m2": 3.91, "asymmetry": 0.9}, "Pd": {"Vzz_1e21_V_per_m2": -7.74, "asymmetry": 0.3, "Vzz_axis": "along a (towards a neighbouring Rh)", "isotope": "105Pd", "quadrupole_coupling_size_MHz": 124, "highest_NQR_line_MHz": 36.4}, "Sn1": {"Vzz_1e21_V_per_m2": -3.5, "asymmetry": 0.75}, "Sn2": {"Vzz_1e21_V_per_m2": -7.74, "asymmetry": 0.89}, "Sn3": {"Vzz_1e21_V_per_m2": 6.33, "asymmetry": 0.47}, "Sn4": {"Vzz_1e21_V_per_m2": 12.6, "asymmetry": 0.12}}}, "ground_state": {"method": "r²SCAN", "program": "our DFT code", "energy_above_hull_meV_per_atom": 0, "magnetic_order": "none"}, "notes_on_the_results": {"notes": ["By Löwdin's projections, Pd's d orbitals hold 9.32 electrons, and dxy + dx²−y² − (dxz + dyz)/2 − dz² is +0.04, with z along the axis of Vzz. These counts move charge from anions to cations, so they compare only between sites with like neighbours, and to about 0.03 electron. A positive imbalance makes Vzz more positive, but uneven p orbitals, which aren't counted, often outweigh it.", "At Rh1, Rh2, Rh3, Sn1, Sn2, Sn3 and Sn4, a coarser mesh of k-points may change the gradient by up to a quarter, or by 0.04 × 10²¹ V/m² where it is small.", "Where the asymmetry is near 1, Vzz's sign and axis say little."]}, "run_times": {"this_property": ["Our DFT code, r²SCAN single point with electric field gradients, 2 runs (8 atoms): 30 s (1,200 k-points) and 64 s (2,520 k-points) on 16 vCPUs (AMD EPYC).", "Our DFT code, r²SCAN single point (8 atoms, 600 k-points): 24 s on 16 vCPUs (AMD EPYC).", "Together these used 31 vCPU-minutes."]}}